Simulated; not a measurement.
{"formula": "MnSc3S6", "space_group": "R3", "property": "magnetic ground state among collinear orders", "method": {"name": "r²SCAN", "program": "dft", "known_error": "On metals of V to Ni other than oxides and halides in our tests, it told rightly whether a magnet has a net moment or is an antiferromagnet in 82 of 96, made strong magnets' net moments 14% too large on average, and gave moments to 13 of 22 that have no magnetic order. Its competing phases and elements may have used any of our builds. Put on one zero, their energies agreed within 0.13 meV per atom in nine of ten, but about one magnetic run in fifty ended in another state."}, "notes": ["The moments are spins alone, and a site's is that within a sphere whose radius is about 0.4 of its atom's shortest bond.", "A label such as Sc1 counts that element's sites, in the structure's order.", "The polarisation is averaged over about 0.1 eV.", "Without a U, r²SCAN can turn an insulating sulfide or selenide with moments into a metal, as r²SCAN did GaV₄S₈ in our tests, though most such metals had no gap in HSE06 either.", "r²SCAN can give a metal moments that are too large, or that the real one lacks, and can choose the wrong order."], "caution": "Some of these results are doubtful; see the notes after them.", "structure": {"cell": {"a": 6.367, "c": 17.399}, "sites": [["Mn", "3a", 0, 0, 0], ["Sc", "3a", 0, 0, 0.191], ["Sc", "3a", 0, 0, 0.4985], ["Sc", "3a", 0, 0, 0.6898], ["S", "9b", 0.0048, 0.6983, 0.0917], ["S", "9b", 0.0114, 0.3587, 0.2613]], "relaxed_in": "r²SCAN", "starting_structure": "a calculated one from the Alexandria database"}, "values": {"magnetic_order": "ferromagnetic", "kind_of_order_is_decided_in_this_method": true, "net_moment_μB_per_formula_unit": 4.0, "magnetisation_T": 0.23, "site_moments_μB": {"Mn": 3.81, "Sc1": 0.04, "Sc2": 0.05, "S1": -0.04}, "spin_polarisation_at_fermi_level_percent": 100, "whole_band_gap_of_the_insulating_spin_eV": 1.82, "list_of_orders": [{"order": "parallel spins", "energy_meV_per_magnetic_atom": 0}, {"order": "spins opposed in 2/3 of the Mn–Mn pairs at 6.37 Å and 2/3 at 6.87 Å", "energy_meV_per_magnetic_atom": 23}, {"order": "spins opposed in 1/3 of the Mn–Mn pairs at 6.37 Å and 1/6 at 6.87 Å", "energy_meV_per_magnetic_atom": 27}, {"order": "spins opposed in 2/3 of the Mn–Mn pairs at 6.37 Å and 1/3 at 6.87 Å", "energy_meV_per_magnetic_atom": 58}]}, "ground_state": {"method": "r²SCAN", "program": "dft", "energy_above_hull_meV_per_atom": 94}, "notes_on_the_results": {"notes": ["By their coarse meshes of k-points, the list's energies can be several meV off.", "This is the lowest state found from seven collinear starts. The list's distances and energies, per Mn, are from rougher runs with fewer k-points, on the structure relaxed from parallel spins. With the full k-points, and relaxed only where that promised a gain, the best other state lies 23 meV per Mn higher. The list leaves out further states, from +61 up.", "The Mn ions lie on a symmetry axis and, by a rough count from the net moment, may have their d level partly filled. Uniform strains that split it led to no clearly lower state, but no run started from a Jahn–Teller distortion that alternates from ion to ion. So r²SCAN could have missed a gap that needs such a distortion, or an order of the orbitals or charges.", "It is a half-metal, with its gap in the minority spin."]}}